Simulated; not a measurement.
{"series": "Ions by the loss of X from Hf(MeCp)X, in the gas", "what_changes": "the ligand X", "about": "These values are gathered from the members' own records, and the series may have further members that aren't given here. A pair of members is compared in the methods that have both. The methods disagree on it if two put it in opposite orders, each by more than any stated margin, and it's otherwise too close to tell if one is within that margin. Signs are counted likewise. A percentage is null where the mean size is within the margin. Agreement between methods doesn't show that they're right.", "quantities": [{"quantity": "the threshold at 0 K of dissociative attachment, with the electron on what is lost, in eV", "methods_and_checks": ["A threshold is the least energy that an electron has to bring for the parts at rest, with no barrier or resonance calculated, and a negative one means that the step gives out energy. Single points in PySCF, in a triple-zeta basis with diffuse functions (quadruple zeta for CCSD(T)), on ωB97X-D3(BJ) structures, with a shared spin–orbit shift and, unless the value is vertical, zero-point energy. A member may never have been made. Each ion has the lowest form that any start reached. Other isomers weren't searched for, and may lie lower. Thresholds of attachment aren't checked against measurements."], "members": [{"member": "e⁻ + Hf(MeCp)2 → Hf(MeCp) + MeCp⁻ (X = MeCp, methylcyclopentadienyl)", "note": "The singlet of Hf(MeCp)2 lies too close to its triplet to be sure of its spin. In the reference determinant of B2GP-PLYP-D3(BJ), Hf(MeCp) is a mixture of spins (⟨S²⟩ is 1.13, against 0.75 for a pure doublet), which makes B2GP-PLYP-D3(BJ) less sure.", "ωB97M-V": 2.85, "PBE0-D3(BJ)": 3.01, "r²SCAN-D4": 3.03, "B2GP-PLYP-D3(BJ)": 3.08}, {"member": "e⁻ + Hf(MeCp)Me → Hf(MeCp) + CH3⁻ (X = Me)", "note": "In ωB97M-V, Hf(MeCp)Me is a mixture of spins (⟨S²⟩ is 0.40, against 0.00 for a pure singlet), and no energy is corrected for that. In the reference determinant of CCSD(T), Hf(MeCp) is a mixture of spins (⟨S²⟩ is 0.96, against 0.75 for a pure doublet), which makes CCSD(T) and B2GP-PLYP-D3(BJ) less sure.", "ωB97M-V": 3.08, "PBE0-D3(BJ)": 3.13, "r²SCAN-D4": 3.11, "B2GP-PLYP-D3(BJ)": 3.13, "CCSD(T)": 2.88}, {"member": "e⁻ + Hf(MeCp)(NMe2) → Hf(MeCp) + NMe2⁻ (X = NMe2, dimethylamido)", "note": "The methods disagree on the spin of Hf(MeCp)(NMe2): the triplet is lower in r²SCAN-D4, by up to 0.02 eV. The relaxed Hf(MeCp)(NMe2) is taken as the singlet in every method. In ωB97M-V, Hf(MeCp)(NMe2) is a mixture of spins (⟨S²⟩ is 0.32, against 0.00 for a pure singlet), and no energy is corrected for that. Its own record has more doubts.", "ωB97M-V": 3.39, "PBE0-D3(BJ)": 3.37, "r²SCAN-D4": 3.34, "B2GP-PLYP-D3(BJ)": 3.51}], "agreement": {"margin": 0.05, "all methods": {"on_each_member's_sign": {"agree": 3, "disagree": 0}, "on_each_pair's_order": {"agree": 2, "disagree": 0, "too_close_to_tell": 1}}, "PBE0-D3(BJ) against ωB97M-V": {"on_each_member's_sign": {"agree": 3, "disagree": 0}, "on_each_pair's_order": {"agree": 3, "disagree": 0}, "mean_difference": 0.0633, "mean_absolute_difference_as_percent_of_the_mean_size": 2.5, "mean_absolute_difference_in_changes_between_members_as_percent_of_their_mean_size": 33.3}, "r²SCAN-D4 against ωB97M-V": {"on_each_member's_sign": {"agree": 3, "disagree": 0}, "on_each_pair's_order": {"agree": 3, "disagree": 0}, "mean_difference": 0.0533, "mean_absolute_difference_as_percent_of_the_mean_size": 2.8, "mean_absolute_difference_in_changes_between_members_as_percent_of_their_mean_size": 42.6}, "B2GP-PLYP-D3(BJ) against ωB97M-V": {"on_each_member's_sign": {"agree": 3, "disagree": 0}, "on_each_pair's_order": {"agree": 2, "disagree": 0, "too_close_to_tell": 1}, "mean_difference": 0.133, "mean_absolute_difference_as_percent_of_the_mean_size": 4.3, "mean_absolute_difference_in_changes_between_members_as_percent_of_their_mean_size": 33.3}}}, {"quantity": "the threshold at 0 K of dissociative ionisation, in eV", "methods_and_checks": ["A threshold is the least energy that an electron has to bring for the parts at rest, with no barrier or resonance calculated, and a negative one means that the step gives out energy. Single points in PySCF, in a triple-zeta basis with diffuse functions (quadruple zeta for CCSD(T)), on ωB97X-D3(BJ) structures, with a shared spin–orbit shift and, unless the value is vertical, zero-point energy. A member may never have been made. Each ion has the lowest form that any start reached. Other isomers weren't searched for, and may lie lower. The check that follows covers only the members that are marked as within it. On 16 measured thresholds of dissociative ionisation (of halomethanes, three hydrides and three carbonyls), ωB97M-V is off by a mean of 0.25 eV (2.1%), which passes the limit of 3% that was set beforehand, as do its trends."], "members": [{"member": "e⁻ + Hf(MeCp)2 → Hf(MeCp)⁺ + MeCp + 2 e⁻ (X = MeCp, methylcyclopentadienyl)", "note": "The methods disagree on the spin of Hf(MeCp)⁺: the triplet is lower in PBE0-D3(BJ) and r²SCAN-D4, by up to 0.07 eV. The relaxed Hf(MeCp)⁺ is taken as the singlet in every method. The singlet of Hf(MeCp)2 lies too close to its triplet to be sure of its spin. Its own record has more doubts.", "ωB97M-V": 10.32, "PBE0-D3(BJ)": 10.35, "r²SCAN-D4": 10.32, "B2GP-PLYP-D3(BJ)": 10.56}, {"member": "e⁻ + Hf(MeCp)Me → Hf(MeCp)⁺ + CH3 + 2 e⁻ (X = Me)", "note": "The methods disagree on the spin of Hf(MeCp)⁺: the triplet is lower in PBE0-D3(BJ) and r²SCAN-D4, by up to 0.07 eV. The relaxed Hf(MeCp)⁺ is taken as the singlet in every method. In ωB97M-V, Hf(MeCp)Me is a mixture of spins (⟨S²⟩ is 0.40, against 0.00 for a pure singlet), and no energy is corrected for that. Its own record has more doubts.", "ωB97M-V": 9.0, "PBE0-D3(BJ)": 8.85, "r²SCAN-D4": 8.77, "B2GP-PLYP-D3(BJ)": 8.91, "CCSD(T)": 9.0}, {"member": "e⁻ + Hf(MeCp)(NMe2) → Hf(MeCp)⁺ + NMe2 + 2 e⁻ (X = NMe2, dimethylamido)", "note": "The methods disagree on the spin of Hf(MeCp)(NMe2): the triplet is lower in r²SCAN-D4, by up to 0.02 eV. The relaxed Hf(MeCp)(NMe2) is taken as the singlet in every method. The methods disagree on the spin of Hf(MeCp)⁺: the triplet is lower in PBE0-D3(BJ) and r²SCAN-D4, by up to 0.07 eV. The relaxed Hf(MeCp)⁺ is taken as the singlet in every method. Its own record has more doubts.", "ωB97M-V": 9.73, "PBE0-D3(BJ)": 9.56, "r²SCAN-D4": 9.53, "B2GP-PLYP-D3(BJ)": 9.8}], "agreement": {"margin": 0.05, "all methods": {"on_each_member's_sign": {"agree": 3, "disagree": 0}, "on_each_pair's_order": {"agree": 3, "disagree": 0}}, "PBE0-D3(BJ) against ωB97M-V": {"on_each_member's_sign": {"agree": 3, "disagree": 0}, "on_each_pair's_order": {"agree": 3, "disagree": 0}, "mean_difference": -0.0967, "mean_absolute_difference_as_percent_of_the_mean_size": 1.2, "mean_absolute_difference_in_changes_between_members_as_percent_of_their_mean_size": 15.2}, "r²SCAN-D4 against ωB97M-V": {"on_each_member's_sign": {"agree": 3, "disagree": 0}, "on_each_pair's_order": {"agree": 3, "disagree": 0}, "mean_difference": -0.143, "mean_absolute_difference_as_percent_of_the_mean_size": 1.5, "mean_absolute_difference_in_changes_between_members_as_percent_of_their_mean_size": 17.4}, "B2GP-PLYP-D3(BJ) against ωB97M-V": {"on_each_member's_sign": {"agree": 3, "disagree": 0}, "on_each_pair's_order": {"agree": 3, "disagree": 0}, "mean_difference": 0.0733, "mean_absolute_difference_as_percent_of_the_mean_size": 1.4, "mean_absolute_difference_in_changes_between_members_as_percent_of_their_mean_size": 25.0}}}, {"quantity": "the threshold at 0 K of dissociative attachment, with the electron on what remains, in eV", "methods_and_checks": ["A threshold is the least energy that an electron has to bring for the parts at rest, with no barrier or resonance calculated, and a negative one means that the step gives out energy. Single points in PySCF, in a triple-zeta basis with diffuse functions (quadruple zeta for CCSD(T)), on ωB97X-D3(BJ) structures, with a shared spin–orbit shift and, unless the value is vertical, zero-point energy. A member may never have been made. Each ion has the lowest form that any start reached. Other isomers weren't searched for, and may lie lower. Thresholds of attachment aren't checked against measurements."], "members": [{"member": "e⁻ + Hf(MeCp)2 → Hf(MeCp)⁻ + MeCp (X = MeCp, methylcyclopentadienyl)", "note": "The singlet of Hf(MeCp)2 lies too close to its triplet to be sure of its spin. The singlet of Hf(MeCp)⁻ lies too close to its triplet to be sure of its spin. Its own record has more doubts.", "ωB97M-V": 4.24, "PBE0-D3(BJ)": 4.1, "r²SCAN-D4": 4.02, "B2GP-PLYP-D3(BJ)": 4.45}, {"member": "e⁻ + Hf(MeCp)Me → Hf(MeCp)⁻ + CH3 (X = Me)", "note": "ωB97M-V is 0.37 eV from CCSD(T) for this value, so the main value is unsure. In ωB97M-V, Hf(MeCp)Me is a mixture of spins (⟨S²⟩ is 0.40, against 0.00 for a pure singlet), and no energy is corrected for that. Its own record has more doubts.", "ωB97M-V": 2.93, "PBE0-D3(BJ)": 2.59, "r²SCAN-D4": 2.47, "B2GP-PLYP-D3(BJ)": 2.81, "CCSD(T)": 2.56}, {"member": "e⁻ + Hf(MeCp)(NMe2) → Hf(MeCp)⁻ + NMe2 (X = NMe2, dimethylamido)", "note": "The methods disagree on the spin of Hf(MeCp)(NMe2): the triplet is lower in r²SCAN-D4, by up to 0.02 eV. The relaxed Hf(MeCp)(NMe2) is taken as the singlet in every method. In ωB97M-V, Hf(MeCp)(NMe2) is a mixture of spins (⟨S²⟩ is 0.32, against 0.00 for a pure singlet), and no energy is corrected for that. Its own record has more doubts.", "ωB97M-V": 3.65, "PBE0-D3(BJ)": 3.3, "r²SCAN-D4": 3.23, "B2GP-PLYP-D3(BJ)": 3.7}], "agreement": {"margin": 0.05, "all methods": {"on_each_member's_sign": {"agree": 3, "disagree": 0}, "on_each_pair's_order": {"agree": 3, "disagree": 0}}, "PBE0-D3(BJ) against ωB97M-V": {"on_each_member's_sign": {"agree": 3, "disagree": 0}, "on_each_pair's_order": {"agree": 3, "disagree": 0}, "mean_difference": -0.277, "mean_absolute_difference_as_percent_of_the_mean_size": 7.7, "mean_absolute_difference_in_changes_between_members_as_percent_of_their_mean_size": 16.0}, "r²SCAN-D4 against ωB97M-V": {"on_each_member's_sign": {"agree": 3, "disagree": 0}, "on_each_pair's_order": {"agree": 3, "disagree": 0}, "mean_difference": -0.367, "mean_absolute_difference_as_percent_of_the_mean_size": 10.2, "mean_absolute_difference_in_changes_between_members_as_percent_of_their_mean_size": 18.3}, "B2GP-PLYP-D3(BJ) against ωB97M-V": {"on_each_member's_sign": {"agree": 3, "disagree": 0}, "on_each_pair's_order": {"agree": 3, "disagree": 0}, "mean_difference": 0.0467, "mean_absolute_difference_as_percent_of_the_mean_size": 3.5, "mean_absolute_difference_in_changes_between_members_as_percent_of_their_mean_size": 25.2}}}]}